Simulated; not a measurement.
{"formula": "BaMg2Ni9", "space_group": "R-3m", "property": "electric field gradients and quadrupole couplings", "method": {"name": "r²SCAN", "program": "our DFT code", "known_error": "In our tests on 74 crystals, none a known magnet or with a U, 83 quadrupole couplings lay typically 10% from the measured ones, but small ones can be far off, and in four salts with nearly degenerate d orbitals Fe's Mössbauer splittings were mostly 1.6 to 3 times too large."}, "notes": ["The gradients are for atoms at rest. Vzz is the tensor's principal value of largest size. A coupling is the size of eQVzz/h, for the isotope's tabulated quadrupole moment Q (Stone, IAEA, INDC(NDS)-0833, 2021). A site's number counts its element's sites in the structure's order.", "The gradients are those of the magnetic state, whose order, uneven filling of the orbitals or slight distortion can give a site a gradient or an asymmetry that the structure's symmetry forbids. Where it makes a site's atoms differ, the largest is given. An NQR line leaves out the hyperfine field of that order, which would split it.", "The remaining notes are on the crystal's structure and ground state.", "r²SCAN can give a metal moments that are too large, or that the real one lacks, and can choose the wrong order."], "caution": "Some of these results are doubtful; see the notes after them.", "structure": {"cell": {"a": 4.927, "c": 23.567}, "sites": [["Ba", "3a", 0, 0, 0], ["Mg", "6c", 0, 0, 0.1454], ["Ni", "3b", 0, 0, 0.5], ["Ni", "6c", 0, 0, 0.3338], ["Ni", "18h", 0.1648, 0.8352, 0.2471]], "relaxed_in": "r²SCAN", "starting_structure": "a guess, made by putting other elements into another crystal's structure, and relaxing or resizing it with learned potentials"}, "values": {"sites": {"Ba": {"Vzz_1e21_V_per_m2": -4.33, "asymmetry": 0.0, "isotope": "137Ba", "quadrupole_coupling_size_MHz": 24.7, "highest_NQR_line_MHz": 12.4}, "Mg": {"Vzz_1e21_V_per_m2": 0.15, "asymmetry": 0.0, "Vzz_axis": "along c", "isotope": "25Mg", "quadrupole_coupling_size_MHz": 0.738, "highest_NQR_line_MHz": 0.221}, "Ni1": {"Vzz_1e21_V_per_m2": 0.54, "asymmetry": 0.0, "isotope": "61Ni", "quadrupole_coupling_size_MHz": 2.13, "highest_NQR_line_MHz": 1.06}, "Ni2": {"Vzz_1e21_V_per_m2": -2.76, "asymmetry": 0.0, "isotope": "61Ni", "quadrupole_coupling_size_MHz": 10.8, "highest_NQR_line_MHz": 5.41}, "Ni3": {"Vzz_1e21_V_per_m2": -1.56, "asymmetry": 0.51, "isotope": "61Ni", "quadrupole_coupling_size_MHz": 6.11, "highest_NQR_line_MHz": 3.18}}}, "ground_state": {"method": "r²SCAN", "program": "our DFT code", "energy_above_hull_meV_per_atom": 100, "magnetic_order": "ferromagnetic"}, "notes_on_the_results": {"notes": ["The gradient at Ni1, Ni2 and Ni3 is less sure than the known error says. In our repeats of gradients over 0.3 × 10²¹ V/m² that passed our other checks, our DFT code's and VASP's sizes differed by over a quarter at 17 of 48 sites of Ni and 12 of 44 of Ir, against 4% of all others.", "At Ba, Ni1, Ni2 and Ni3, a coarser mesh of k-points may change the gradient by up to a quarter, or by 0.04 × 10²¹ V/m² where it is small."]}, "run_times": {"this_property": ["Our DFT code, r²SCAN single point with electric field gradients, 2 runs (12 atoms, spin-polarised): 30 s (1,323 k-points) and 41 s (500 k-points) on 16 vCPUs."]}}